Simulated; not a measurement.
{"formula": "BaAl2Te4", "space_group": "P4/nbm", "property": "point defect", "of": {"defect": "N on Te's site"}, "method": {"name": "r²SCAN+rVV10 supercell at one k-point, searched from several starting structures in PBEsol, corrected for its size, and set against HSE06's band edges", "program": "VASP 6.6.1, with our DFT code for the band edges and the permittivity, and pydefect 0.10.1 for the correction", "known_error": "Twenty-four acceptors' levels were 0.26 eV from measured ones on average, and mostly too deep, and localised holes were up to 0.8 eV too deep; formation energies were 0.5 eV off for Schottky and Frenkel pairs, nearly all in halides, and a like calculation of neutral oxygen vacancies was 0.8 eV off."}, "notes": ["Charges from +1 to −1 were calculated, in a supercell of 56 atoms whose images lie 13.4 Å apart. There, at one mean-value k-point, away from Γ, VASP relaxed nine defect structures with PBEsol, and then, with r²SCAN+rVV10, the best at each charge that the defect held. A relaxation stops, often at its first step in the second functional, once it is predicted to gain under 4 meV more in the first or 8 meV in the second, and that gain is counted. One that runs out of steps may have up to 50 meV left. The size correction (after Kumagai and Oba) uses a static permittivity of 8.7 to 10.6 by axis.", "N₂ is taken as no richer than at 1000 K and 1 bar, and all else is at 0 K.", "Only the nearest neighbours are listed, so longer bonds may be left out.", "The remaining notes are on the crystal's structure and ground state.", "The gap in r²SCAN+rVV10 is typically 20 to 30% too narrow, by our tests.", "With spin–orbit coupling a gap in r²SCAN+rVV10 is usually too narrow, so it needn't be nearer the real one than the gap without."], "caution": "Some of these results are doubtful; see the notes after them.", "values": {"host_band_gap_eV": 2.25, "stable_charges": [0, -1], "further_charges_may_be_stable": true, "transition_levels": [{"charges": "0/-1", "above_valence_band_eV": 0.6, "below_conduction_band_eV": 1.65, "kind": "hole localised at the defect"}], "formation_energy_with_fermi_level_at_valence_band_top_eV": {"0": 3.68, "-1": 4.28}, "formation_energy_with_fermi_level_in_mid_gap_eV": 3.15, "growth_for_these_energies": {"favours_the_defect": "most", "chemical_potentials_from_elements_at_0_K_eV": {"N": -1.83, "Te": -0.04}, "in_equilibrium_with": ["solid AlN from the Materials Project", "solid BaTe₂ from the Materials Project"]}, "unpaired_electrons": {"0": 1, "-1": 0}, "capture_of_a_carrier": {"charge_before": 0, "captures": "electron", "zero_phonon_line_eV": 1.65, "relaxation_energy_eV": 1.0, "mean_phonon_energy_meV": 26, "huang_rhys_factor": null, "classical_barrier_to_nonradiative_capture_eV": 0.11, "emission_peak_if_radiative_eV": 0.65, "emission_width_at_300_K_eV": 0.56}}, "structure": {"origin_choice": 2, "cell": {"a": 8.551, "c": 6.709}, "sites": [["Ba", "2a", 0.25, 0.25, 0], ["Al", "2c", 0.75, 0.25, 0], ["Al", "2d", 0.75, 0.25, 0.5], ["Te", "8m", 0.0821, 0.9179, 0.2513]], "relaxed_in": "r²SCAN+rVV10", "starting_structure": "a measured one from the Crystallography Open Database"}, "ground_state": {"method": "r²SCAN+rVV10", "program": "our DFT code", "energy_above_hull_meV_per_atom": 0, "magnetic_order": "none"}, "notes_on_the_results": {"notes": ["Aligned by the mean electrostatic potential, HSE06's valence-band top lies 0.23 eV below r²SCAN+rVV10's, and its conduction-band bottom 0.10 eV above r²SCAN+rVV10's, whose gap is 1.93 eV with the supercell's settings. These values leave out spin–orbit coupling, which narrows the ground state's gap by 0.24 eV. Unless it is said below, a deep level stays put while those edges move, so its depth changes by that edge's shift.", "At the level (0/−1) the hole is localised on and around one N (one with 2 Al and 2 Ba neighbours). Its energy is taken from the orbital that it empties, in the distorted cell with that orbital filled, since r²SCAN would spread it out, and moves with the valence-band top from r²SCAN to HSE06. It isn't known whether the defect can turn positive, since no starting structure put a second hole into the first one's distortion.", "At a charge of −1, it has 2 Al at 1.84 Å and 2 Ba at 2.80 to 2.83 Å, where Te had 2 Al at 2.63 Å and 2 Ba at 3.60 Å, and lies 0.7 Å off the site, and 2 Ba atoms have moved 0.9 to 1.0 Å towards the defect's site. At a charge of 0 the defect has the localised hole. 58% of its orbital is on one N, with 29% on one Te nearby. The N's 2 bonds to Al, of 1.84 Å, shorten by 0.04 Å, and its 2 bonds to Ba, of 2.80 to 2.83 Å, lengthen by between 0.65 and 1.08 Å. The N moves 0.52 Å relative to those neighbours.", "At a charge of 0 the defect can capture an electron from the conduction-band bottom, which frees 1.65 eV. The atoms then move, by 13.5 amu^½ Å in mass-weighted distance, and give 1.00 eV to phonons, so the emission peaks at 0.65 eV. Of that relaxation, 0.14 eV is the correction for the cell's size, mostly for the ions' polarisation beyond it. The motion and its forces are only those within the cell. By the forces that set off that motion, the phonons' mean energy is 26 meV, and so the Huang–Rhys factor is 38. That makes the band 0.38 eV wide at half its height in the cold, and 0.56 eV at 300 K. The two states' parabolas cross 0.11 eV up, which is the classical barrier to capture without light. Any error in HSE06's gap passes into these energies. Stiff modes rule the phonons' mean energy, and far softer ones the atoms' motion, so that Huang–Rhys factor can't be trusted. In our tests in GaN, this method's emission peaks were 0.15 to 0.9 eV too low.", "With the Fermi level at the valence-band top, the formation energy is 5.22 eV at a charge of +1. By these runs that charge is never stable, and in a larger cell the defect may not keep it."]}, "run_times": {"this_property": ["Our DFT code, r²SCAN single point, 2 runs (14 atoms): 11 s (24 k-points) and 13 s (72 k-points) on 4 vCPUs (AMD EPYC).", "Our DFT code, r²SCAN single point with band energies (14 atoms, 24 k-points, bands at 34 k-points): 9 s on 16 vCPUs (AMD EPYC).", "Our DFT code, r²SCAN single point with band energies, 2 runs (14 atoms): 11 s (54 k-points, bands at 4 k-points) and 12 s (24 k-points, bands at 11 k-points) on 4 vCPUs (AMD EPYC).", "Our DFT code, HSE06 single point with band energies (14 atoms, 36 k-points, bands at 1 k-point): 1.8 min on 16 vCPUs (Intel Xeon).", "Our DFT code, r²SCAN DFPT Γ-point phonons, permittivity and Born charges with their ground state (14 atoms, 36 k-points, further k-points of its own for the field's response): 14 min on 4 vCPUs (AMD EPYC 7R32).", "pydefect, finite-size charge corrections, 16 runs: 2 to 3 s each on 4 vCPUs, summing to 34 s.", "Its runs, timed or not, include those on the perfect crystal, and any on an element, but not those behind its hull of competing phases."]}}